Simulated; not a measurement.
{"formula": "PbTe", "space_group": "Fm-3m", "property": "point defect", "of": {"defect": "interstitial Te"}, "method": {"name": "HSE06 supercell at one k-point, with the atoms held where r²SCAN+rVV10 left them after a search in PBEsol, and corrected for its size", "program": "VASP 6.6.1, with our DFT code for the band gap and the permittivities, and pydefect 0.10.1 for the correction", "known_error": "This sort of defect wasn't checked systematically, but donors' levels deeper than 0.1 eV were 0.3 eV from measured ones on average, and anion vacancies' 0.5 eV."}, "notes": ["Charges from +4 to −2 were calculated, in a supercell of 54 atoms whose images lie 13.8 Å apart. There, at one mean-value k-point, away from Γ, VASP relaxed 25 defect structures with PBEsol, and then, with r²SCAN+rVV10, the best at each charge that the defect held. A relaxation stops, often at its first step in the second functional, once it is predicted to gain under 4 meV more in the first or 8 meV in the second, and that gain is counted. One that runs out of steps may have up to 50 meV left. The size correction (after Kumagai and Oba) uses a static permittivity of over 200.", "Each charge's spin was chosen in PBEsol, at a k-point that splits degenerate levels, so a higher one may be the true one. Only the nearest neighbours are listed, so longer bonds may be left out.", "The remaining notes are on the crystal's structure and ground state.", "The ground state's two gaps alone don't show whether spin–orbit coupling has inverted the bands.", "Without spin–orbit coupling, the gap in r²SCAN+rVV10 of a compound of Pb, Bi or Po can be far wider than the real one, as it is in PbTe and Bi₂Te₃.", "With spin–orbit coupling a gap in r²SCAN+rVV10 is usually too narrow, unless the bands are inverted, so it needn't be nearer the real one than the gap without."], "caution": "Some of these results are doubtful; see the notes after them.", "values": {"host_band_gap_eV": 1.15}, "structure": {"cell": {"a": 6.49}, "sites": [["Pb", "4a", 0, 0, 0], ["Te", "4b", 0.5, 0.5, 0.5]], "relaxed_in": "r²SCAN+rVV10", "starting_structure": "a calculated one from the Materials Project"}, "ground_state": {"method": "r²SCAN+rVV10", "program": "our DFT code", "energy_above_hull_meV_per_atom": 0, "magnetic_order": "none"}, "repeats": [{"of": "the study of a defect in HSE06", "report": ["Where the record gives no value, any figure that this repeat has for it isn't a value either.", "Our DFT code repeated one HSE06 run for each charge that counts, on the structure that was picked from VASP's runs, with its own PAW files. Counting from the valence-band top, it has (+2/+1) at 0.08 eV (0.10 eV); (+1/0) at 0.26 eV (0.28 eV). VASP's values are in brackets. The gap, the step from the supercell's k-point to the true valence-band top and the permittivity weren't repeated. Our DFT code's orbitals weren't examined, so VASP's runs decide which states count.", "VASP finds no acceptor level, and the states that our DFT code repeated give none."], "run_times": {"this_calculation": ["Our DFT code, HSE06 single point, 5 runs (1 k-point): from 1.8 min (54 atoms) to 4.4 min (55 atoms, spin-polarised, charged cell) on 16 vCPUs (AMD EPYC), summing to 13 min.", "pydefect, finite-size charge corrections, 3 runs: 2 s each on 4 vCPUs (AMD EPYC), summing to 6 s.", "Our DFT code, r²SCAN+rVV10 single point with band energies (2 atoms, 7×7×7 k-mesh, bands at 26 k-points): 4 s on 4 vCPUs (AMD EPYC).", "Together these used 3.5 vCPU-hours."]}}], "notes_on_the_results": {"notes": ["VASP then ran HSE06 on four of the defect's structures and on the perfect cell, with the atoms held. Those are the states that were stable in r²SCAN or might become so, and the hybrid hasn't tested any other charge. The valence-band top is the perfect cell's highest level, moved by r²SCAN's step from its k-point to the true top, and the gap of 1.1 eV is HSE06's by our DFT code. These values leave out spin–orbit coupling, which narrows the ground state's gap by 0.93 eV.", "A carrier is widely spread in the hybrid. In so small a cell its exchange with itself and the size correction then make its level too deep, so that isn't settled.", "As the Fermi level rises through the gap, the defect's charge seems to go from +2 to +1, then 0. (+2/+1) isn't settled, and came out 0.10 eV above the valence-band top and 1.04 eV below the conduction-band bottom. (+1/0) isn't settled, and came out 0.28 eV above the valence-band top and 0.87 eV below the conduction-band bottom. No negative state was found to be stable in the gap (though the crossing (0/−2) lies only 0.16 eV inside the conduction band).", "Counting from the valence-band top, the study from r²SCAN+rVV10's energies, in the same gap, has (+2/0) at 0.19 eV.", "At a charge of 0, it has 1 Te at 2.67 Å and 3 Pb at 3.01 to 3.07 Å, and one Te atom has moved 1.4 Å away from it. At a charge of +1, with one unpaired electron and 43% of the atoms' spin on four Te, it has 1 Te at 2.66 Å and 3 Pb at 3.04 to 3.09 Å, and one Te atom has moved 1.3 Å away from it. At a charge of +2, it has 3 Te at 2.85 to 2.97 Å and 3 Pb at 2.97 to 3.42 Å, and one Pb atom has moved 1.1 Å away from it.", "At a charge of +1 a carrier has a wide orbital, which in so small a cell gains up to 0.07 eV too much by exchange with itself, so it may be bound that much less.", "That near the valence-band top, and at so high a charge, (+2/+1) may not lie in the gap at all, given the error of the correction for the cell's size. Not every starting structure settled in the search for a distortion that traps a hole at a charge of −2, so a lower state at a charge of −1 may have been missed.", "The remaining notes are on the crystal's structure and ground state.", "The crystal's relaxation began in space group Pnma with 8 atoms in the primitive cell, and ended within 0.03 Å of the higher symmetry of space group Fm-3m."]}, "run_times": {"this_property": ["Our DFT code, r²SCAN single point, 2 runs (2 atoms): 5 s (5×5×5 k-mesh) and 5 s (8×8×8 k-mesh) on 4 vCPUs (AMD EPYC).", "Our DFT code, r²SCAN single point with band energies, 3 runs (2 atoms): from 5 s (7×7×7 k-mesh, bands at 4 k-points) to 6 s (5×5×5 k-mesh, bands at 13 k-points) on 4 vCPUs (AMD EPYC), summing to 17 s.", "Our DFT code, HSE06 single point with band energies (2 atoms, 6×6×6 k-mesh, bands at 1 k-point): 8 s on 16 vCPUs (AMD EPYC).", "Our DFT code, r²SCAN DFPT Γ-point phonons, permittivity and Born charges with their ground state (2 atoms, 7×7×7 k-mesh, 11×11×11 k-mesh for the density and further k-points of its own for the field's response): 56 s on 4 vCPUs (AMD EPYC).", "Our DFT code, r²SCAN DFPT Γ-point phonons with their ground state (2 atoms, 11×11×11 k-mesh): 16 s on 4 vCPUs (AMD EPYC).", "pydefect, finite-size charge corrections, 28 runs: 1 to 2 s each on 4 vCPUs, summing to 49 s.", "Its runs, timed or not, include those on the perfect crystal, and the semilocal search for the defect's structures."]}}